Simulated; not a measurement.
{"film": "amorphous In–Ga–Zn oxide (In:Ga:Zn = 2:1:2)", "defect": "one added H", "series": "Added H atoms in amorphous In–Ga–Zn oxide (In:Ga:Zn = 2:1:2), from site to site", "method": "Plane-wave PAW DFT in our DFT code, at the one k-point (¼, ¼, ¼) and at the film's own fixed lattice. r²SCAN found the structures, with the middle of a smooth cutoff at 330 eV in the searches and then at 540 eV. HSE06, DD-PBE0 and HISS are single points at those structures, at 510 eV. DD-PBE0 has 1/ε∞ = 0.265 of exact exchange, by the film's calculated ε∞, and HISS is a double range-separated hybrid. An even number of electrons was relaxed without spin, and then tested for a lower magnetic state in r²SCAN, but in the hybrids only at saddles with a narrow gap. \"HSE06, relaxed\" is no single point, but has each structure converged again in HSE06. At each charge DFT relaxed starting structures about the site, and for a full shell that stayed there a learned potential proposed more. The lowest form at the site was taken, which needn't be the lowest in the cell. Where hops were searched, it then settled, step by step, into any lower minimum that it reaches with its electrons kept, either over less than 0.2 eV or, if that minimum is no hop away, by a way no higher than its lowest hop. Values are for the settled form unless they say otherwise. H was searched throughout one sphere, of radius 3.5 Å about an O, so its forms lie at different places. At +1 it's a hydroxyl. At −1 it was searched as H⁻ on metal, and separately as a hydroxyl beside two electrons that metals trap within 4.2 Å of the H, and a level takes the lower of those in each method unless it says otherwise. That second search mostly began by drawing two metals together as the O between them made way. It had no learned potential, hops or settling, so how fast its form arises is unknown, and charge 0 wasn't started from it. A formation energy has the Fermi level at the conduction edge, counts O from ½O₂ and H from ½H₂ at rest, and has Kumagai and Oba's correction for a charge's images. A level (q/q′) is the Fermi level at which those charges tie. Levels are counted from the same method's conduction edge in the perfect cell, with its atoms at rest, so a negative one is in the gap and a positive one in the band. That edge is at Γ, from a 2×2×2 mesh. Electrons that spread over more than a quarter of the atoms are the band's, and give no value. Atoms' shares and charges, lengths and harmonic wavenumbers are r²SCAN's. A free energy adds the ideal gas and three modes for each atom that comes or goes, and no other change in the film's vibrations or edges. To see whether the glass itself had relaxed, each full shell's form was undone, with any missing O put back in the best of up to 25 holes. A form one hop away wasn't, and may include such a gain. It's the end of one of the lowest few hops, and others may end lower. In, Ga and Zn count as bonded to O within 2.65, 2.35 and 2.5 Å, and to H within 2.45, 2.2 and 2.25. A bond to O is broken or made if it passes that by 0.15 Å on both sides. Coordinates are in Å from the O, the vacant site, the H or the middle of two H.", "film's_making": "The film is modelled by 7 cubic, periodic and stoichiometric cells of 161 atoms, with no surface and no hydrogen of their own. A learned potential cooled each from a melt, at 10 K/ps from 1,900 to 700 K, at no pressure. 1 more of this film's cells was dropped for beginning to crystallise. r²SCAN relaxed the cells to zero pressure, though a cube keeps a shear stress of about 1 GPa, and aged them: it put a vacancy (neutral, and +2) or a proton at each O, or a hydride beside each metal atom, relaxed, undid that and relaxed again, and kept any form that was over 0.04 eV lower with no O–O or metal–metal bond. A wider search can still find lower ones. A sputtered or ALD film isn't made so, and its structure may differ.", "known_errors": "At 34 sites r²SCAN's search was repeated with twice the effort and another seed. Of their 60 forms, 49 kept their energy within 0.05 eV. Seven came out lower, by up to 0.4 eV (about 30% of r²SCAN's gap), and four higher, by up to 0.75. Forms in five compositions were relaxed again in cells eight times as large, in r²SCAN at the lower cutoff and with no new search. Some bare vacancies then gave their electrons to the band, and fell by 0.4 to 1.5 eV (30% of r²SCAN's gap or more), so the small cell can hold forms that a film wouldn't. They were all three neutral ones whose filled level lay within 0.3 eV of the conduction edge, three of 13 from there to 0.7, and seven of nine at +1 within 0.6, but none of 13 deeper forms. With electrons kept at the defect, 39 levels moved by 0.05 eV (root mean square; 4% of that gap), and 81 formation energies by 0.06, but 20 others, in which more than five atoms move over 0.5 Å, by 0.18 (15%). At the same structures, 16 r²SCAN levels differed in VASP by 0.04 eV, and 40 formation energies by 0.07 (root mean squares; 3 and 5% of the gap). From each method's conduction edge, 29 levels lay on average 0.57 eV higher in r²SCAN than in the RPA with G₀W₀'s edge, and 0.40 higher in HSE06 (19 and 14% of G₀W₀'s gap). DD-PBE0's and HISS's differed from the RPA's by 2 and 5% of it (root mean squares), though their gaps are 17% wider. Those tests were made before the hydroxyl was searched at −1. With about twice the starts its energy stayed within 0.05 eV at 17 of 24 sites, fell at six, by up to 0.3 eV (about 25% of r²SCAN's gap), and rose at one, by 0.4. A site then also starts from the whole cell's other minima, which lowered about one in eight, by a median of 0.3 eV and up to 1.2. Others may be missed by as much. In cells eight times as large, 20 forms with two electrons trapped beside one H were relaxed again too. Five of the nine whose filled level lay over r²SCAN's conduction edge or within 0.3 eV of it gave them to the band, but none of 11 deeper ones. With their electrons kept, their levels moved by 0.05 eV (root mean square; 3% of r²SCAN's gap). With the hydroxyl, 13 r²SCAN levels differed in VASP by 0.02 eV (2% of the gap), and 11 lay on average 0.57 eV over the RPA's, HSE06's 0.36 over, DD-PBE0's 0.04 under and HISS's 0.06 over (19, 12, 1 and 2% of G₀W₀'s gap). The correction for images puts its whole charge at the H, which by a model of two point charges lowers its level by about 0.02 eV.", "lab_check": "We found no measured thermodynamic level or formation energy of this defect in an amorphous film, so those and their trends with composition are unchecked. r²SCAN and HSE06 make H a shallow donor in crystalline ZnO, In₂O₃ and β-Ga₂O₃, as H or muonium is observed to be, while DD-PBE0 and HISS put its (+1/−1) level 0.3 eV under β-Ga₂O₃'s conduction edge. In dense amorphous InGaZnO₄ each method makes the lowest H⁺ stabler than the lowest H⁻ up to the conduction edge, in all eight cells, and in HSE06 no neutral atom was stable at any of 58 sites, as measured carriers and muons imply. A hydroxyl beside two trapped electrons, which was searched after that check, is stabler than the cell's lowest H⁺ at the edge in one of them in DD-PBE0 and HISS, and in none in r²SCAN or HSE06. With no bar set, H⁻'s filled level there (at the 50 or so sites where it stood out from the valence band) was on average 27% shallower in HSE06 than a measured state that grows with H but may be OH's, and 3 to 6% deeper in HISS and DD-PBE0. Five of hydrogen's harmonic wavenumbers in crystalline ZnO and In₂O₃ were 5.3% from measured ones in r²SCAN (root mean square, with the stretches' anharmonicity taken out), which just misses our bar of 5%. HSE06's gap of amorphous InGaZnO₄ is 21% under measured ones, and DD-PBE0's and HISS's are 8 to 9% over.", "cell": {"atoms": "In28 Ga14 Zn28 O91", "side_Å": 12.74, "film's_density_g/cm³": 6.03}, "site": "cell 1, site 93, an O that was chosen at random, apart from its cell's others", "cell's_gap_eV": {"r²SCAN": 1.28, "HSE06": 2.4, "DD-PBE0": 3.24, "HISS": 3.3, "HSE06, relaxed": 2.45}, "calculated_static_permittivity_in_the_correction": 13.2, "charges": [{"charge": "+1", "starting_structures": "56, of which 9 went to another place or bonding", "hydrogen_is": "a hydroxyl", "hydrogen": [{"nearest_O_Å": 0.998, "next_O_Å": 1.64, "between_those_O_Å": 2.64, "nearest_O's_metals": "Zn at 2.09 Å (4 O), In at 2.19 Å (6 O), In at 2.20 Å (6 O)", "Bader_charge_e": 0.61}], "from_the_chosen_site_Å": 3.04, "film's_change": {"furthest_move": "O by 0.41 Å"}, "atoms_within_3.5_Å_xyz": "H 0.00 0.00 0.00; O 0.18 -0.96 -0.22; O -0.42 1.55 0.34; In -1.79 0.71 1.75; Zn 0.06 -1.38 -2.27; In 2.34 -1.26 0.03; In -1.48 -2.26 0.39; In -0.57 1.93 -1.90; O 2.74 0.79 -0.22; In 1.53 2.38 0.50; O 0.46 0.37 -2.94; O -1.15 -1.45 2.37; O -2.96 -0.70 0.65; O 1.30 0.10 2.98; O -2.45 1.04 -2.02; O -1.43 -2.52 -1.87; O 2.04 -1.78 -2.19", "H's_wavenumbers_cm⁻¹": [3016, 1165, 974], "formation_energy_eV": {"r²SCAN": -1.22, "HSE06": -1.09, "DD-PBE0": -0.74, "HISS": -0.82, "HSE06, relaxed": -1.05}, "of_which_the_images'_correction_in_r²SCAN_eV": 0.11, "to_add_for_a_free_energy_eV": {"for its H, against 0.05 bar of H₂": {"100 °C": 0.44, "250 °C": 0.56}}}, {"charge": "0", "searched_without": "any start from the hydroxyl beside trapped electrons, which with one electron may be a form too, and the lowest", "starting_structures": "2, of which 2 gave electrons to the conduction band", "no_form": "r²SCAN found none here, and the hybrids weren't tried."}, {"charge": "−1", "searched_as": "H⁻ on metal", "starting_structures": "45, of which 12 went to another place or bonding and 12 gave electrons to the conduction band", "hydrogen_is": "H on metal", "hydrogen": [{"nearest_O_Å": 2.475, "its_metals": "Zn at 1.62 Å (3 O), In at 2.06 Å (4 O)", "Bader_charge_e": -0.44}], "from_the_chosen_site_Å": 2.96, "film's_change": {"furthest_move": "O by 1.33 Å", "move_over_0.5_Å": "5 O and 2 Zn", "bonds_broken": "3 In–O and 5 Zn–O", "bonds_made": "3 In–O, 1 Ga–O and 2 Zn–O"}, "atoms_within_3.5_Å_xyz": "H 0.00 0.00 0.00; Zn -0.92 1.24 0.52; In -0.34 -1.99 -0.43; Zn 1.21 -0.57 2.08; O 0.71 0.91 -2.19; Ga 2.13 0.75 -1.05; O -0.11 -1.89 1.62; O 2.50 0.14 0.68; O -2.60 1.10 -0.48; O 0.26 2.86 0.70; O 1.04 -2.08 -1.93; O -2.14 -1.80 -1.42; Zn -3.06 -0.77 -0.07; O -1.89 1.47 2.17; O 0.71 0.87 3.26", "H's_wavenumbers_cm⁻¹": [1526, 834, 646], "highest_filled_Kohn–Sham_level_with_over_8%_on_H,_where_near_or_over_the_valence_edge_eV": {"r²SCAN": -0.98, "HSE06": -1.96, "DD-PBE0": -2.78, "HISS": -2.77, "HSE06, relaxed": -1.98}, "formation_energy_eV": {"r²SCAN": 1.33, "HSE06": 1.25, "DD-PBE0": 0.9, "HISS": 0.97, "HSE06, relaxed": 1.21}, "of_which_the_images'_correction_in_r²SCAN_eV": 0.1}, {"charge": "−1", "searched_as": "a hydroxyl beside two trapped electrons", "starting_structures": "96, of which 73 gave electrons to the conduction band, 4 went to another place or bonding and 4 trapped their charge elsewhere in the film", "hydrogen_is": "a hydroxyl", "hydrogen": [{"nearest_O_Å": 0.995, "next_O_Å": 1.67, "between_those_O_Å": 2.66, "nearest_O's_metals": "Zn at 2.10 Å (4 O), In at 2.19 Å (6 O), In at 2.19 Å (5 O)", "Bader_charge_e": 0.61}], "trapped_electrons": {"of_the_highest_filled_level": "In with 4 O has 24% (and gains 0.77 e), Zn with 3 O has 15% (and gains 0.31 e)", "closest_of_those_metals": "In–Zn at 2.71 Å, against 3.56 in the perfect film"}, "from_the_chosen_site_Å": 3.07, "film's_change": {"furthest_move": "O by 2.09 Å", "move_over_0.5_Å": "2 O, 2 Zn and 1 In", "bonds_broken": "2 In–O and 2 Zn–O", "bonds_made": "2 In–O, 1 Ga–O and 1 Zn–O"}, "atoms_within_3.5_Å_xyz": "H 0.00 0.00 0.00; O 0.17 -0.95 -0.25; O -0.41 1.57 0.39; In -1.72 0.67 1.81; Zn 0.05 -1.34 -2.31; In 2.32 -1.36 -0.26; In -1.41 -2.31 0.37; In -0.56 1.99 -1.84; O 2.73 0.73 -0.09; In 1.54 2.34 0.60; O -0.96 -1.46 2.37; O 0.45 0.43 -2.93; O -2.87 -0.73 0.68; O 1.35 0.21 2.95; O -2.44 1.13 -1.93; O -1.47 -2.45 -1.91", "H's_wavenumbers_cm⁻¹": [3081, 1153, 954], "trapped_electrons'_Kohn–Sham_level_eV": {"r²SCAN": -0.08, "HSE06": -0.59, "DD-PBE0": -1.33, "HISS": -1.04, "HSE06, relaxed": -0.71}, "formation_energy_eV": {"r²SCAN": 1.58, "HSE06": 1.4, "DD-PBE0": 1.06, "HISS": 1.2, "HSE06, relaxed": 1.35}, "of_which_the_images'_correction_in_r²SCAN_eV": 0.09, "to_add_for_a_free_energy_eV": {"for its H, against 0.05 bar of H₂": {"100 °C": 0.44}}, "relaxed_at_+1,_in_r²SCAN_at_the_lower_cutoff": {"over_the_form_given_at_+1_eV": 2.23, "film's_furthest_atom_from_its_first_place_Å": 2.0}}], "level_(+1/−1)_from_the_conduction_edge_eV": {"r²SCAN": 1.27, "HSE06": 1.17, "DD-PBE0": 0.82, "HISS": 0.89, "HSE06, relaxed": 1.13}, "that_level_with_each_form_at_−1_eV": {"searched as H⁻ on metal": {"r²SCAN": 1.27, "HSE06": 1.17, "DD-PBE0": 0.82, "HISS": 0.89, "HSE06, relaxed": 1.13}, "searched as a hydroxyl beside two trapped electrons": {"r²SCAN": 1.4, "HSE06": 1.24, "DD-PBE0": 0.9, "HISS": 1.01, "HSE06, relaxed": 1.2}}, "stable_charge_at_the_conduction_edge,_before_any_hop": {"r²SCAN": "+1", "HSE06": "+1", "DD-PBE0": "+1", "HISS": "+1", "HSE06, relaxed": "+1"}, "those_methods_agree_on_it": true, "notes": ["In the first form at −1, the film doesn't go back once the defect is undone, but in r²SCAN stays 0.37 eV over where it began.", "In the second form at −1, in r²SCAN, the highest filled level lies over the conduction edge or within 0.3 eV of it, so in a larger cell the band may take its electrons.", "In the second form at −1, the film doesn't go back once the defect is undone, but in r²SCAN stays 2.25 eV over where it began."], "note_on_the_runs": "A run of rough relaxations has up to four, with the time of all and the steps of the longest.", "run_times": ["rough r²SCAN relaxations of a search, in our DFT code, 32 runs (161 to 162 atoms): 51 to 541 s each on 8 vCPUs (AMD EPYC, Intel Xeon).", "relaxations with a learned potential, and not DFT, 2 runs (162 atoms): 8 s each on one shared H100.", "r²SCAN relaxation and single point, in our DFT code, 5 runs (161 to 162 atoms): 143 to 245 s each on 8 vCPUs (AMD EPYC, Intel Xeon).", "single points in HSE06, DD-PBE0, HISS, with the search for lower states, in our DFT code, 3 runs (161 to 162 atoms): 35 to 44 s each on one H200.", "HSE06 relaxation and single point, in our DFT code, 3 runs (161 to 162 atoms): 20 to 26 s each on one H200.", "r²SCAN force constants by finite differences, in our DFT code, 3 runs (162 atoms): 233 to 326 s each on 8 vCPUs (AMD EPYC).", "the molecule H₂ in each method, in our DFT code (2 atoms): 104 s on one H200.", "rough r²SCAN relaxations of a search, in our DFT code, 26 runs (161 to 162 atoms): 205 to 3,067 s each on 4 vCPUs (AMD EPYC, Intel Xeon).", "single points in HSE06, DD-PBE0, HISS, with the search for lower states, in our DFT code (162 atoms): 41 s on one H100.", "HSE06 relaxation and single point, in our DFT code (162 atoms): 38 s on one H100.", "rough r²SCAN relaxations of a search, in our DFT code (161 atoms): 8 s on one H200.", "r²SCAN relaxation and single point, in our DFT code (161 atoms): 17 s on one H200.", "single points in r²SCAN, HSE06, DD-PBE0, HISS, with the search for lower states, in our DFT code (161 atoms): 134 s on one H200.", "single points in HSE06, with the search for lower states, in our DFT code (161 atoms): 34 s on one H200."]}